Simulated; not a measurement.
{"formula": "Ba0.25Sr0.75MoO4", "space_group": "I4_1/a", "property": "random alloy", "of": {"alloy": "Ba1-xSrxMoO4", "x": 0.75}, "method": {"name": "r²SCAN on a special quasirandom cell of 120 atoms, at 0 K and without the entropy of mixing; the gap is HSE06's without spin–orbit coupling, self-consistent on one k-point, plus what a dense mesh adds in the end members, and with degenerate band edges averaged", "program": "The DFT code, and icet 4.0 for the arrangement", "known_error": "In our tests on 35 oxides of early transition metals to which it gave over 4 eV, HSE06's gap was always wider than the measured one, mostly an edge of absorption, by 1.0 eV on average; in 15 alloys, mostly of tetrahedral semiconductors, its bowing was 0.2 eV off on average."}, "notes": ["A point with no name holds a band edge of an end member, and in the alloy may lie on a valley's slope.", "In our tests two codes' mixing energies differed by up to 1.3 meV per atom, which here would be 0.04 eV in the interaction parameter.", "The distances are means over each shared site's 8 nearest atoms.", "The formation energy is relative to bcc Ba, fcc Sr (ferromagnetic in r²SCAN, unlike the real metal; the moments lower that metal by about 8 meV per Sr atom), bcc Mo and O₂ molecules.", "Coordinates of k are in the reciprocal axes of the conventional cell."], "values": {"band_gap_eV": 5.33, "band_gap_with_spin_orbit_eV": 5.33, "gap_type": "direct", "valence_top_at": "Γ", "conduction_bottom_at": "Γ", "gaps_to_the_conduction_edge_at_other_points_eV": {"near k = (0.38, 0.36, 1)": 5.54}, "bowing_at_this_x_eV": 0.03, "end_members_gaps_in_this_structure_eV": {"BaMoO4": 5.59, "SrMoO4": 5.25}, "mixing_energy_meV_per_atom": 5.3, "interaction_parameter_eV_per_shared_site": 0.169, "formation_energy_eV_per_atom": -2.764, "density_g_per_cm3": 4.75, "volume_Å3_per_atom": 15.15, "volume_above_vegards_law_percent": 0.1, "mean_nearest_neighbour_distances_Å": {"Ba–O": 2.72, "Sr–O": 2.62}}, "structure": {"origin_choice": 2, "cell": {"a": 5.463, "c": 12.184}, "sites": [[{"Ba": 0.25, "Sr": 0.75}, "4a", 0, 0.25, 0.125], ["Mo", "4b", 0, 0.25, 0.625], ["O", "16f", 0.1338, 0.015, 0.7054]], "relaxed_in": "r²SCAN", "starting_structure": "one between the relaxed BaMoO4 and SrMoO4, both begun in the structure of BaMoO4, which is a measured one from the Crystallography Open Database"}, "ground_state": {"method": "r²SCAN", "program": "dft", "energy_above_hull_meV_per_atom": 5}, "notes_on_the_results": {"notes": ["The structure is the supercell's average, in BaMoO4's symmetry, and the atoms lie up to 0.18 Å from its sites. A learned potential took the relaxation's first steps, and DFT finished it."]}, "run_times": {"this_property": ["r²SCAN single point, 2 runs (12 atoms): 10 s (4×4×4 k-mesh, spin-polarised) and 10 s (200 k-points) on 4 vCPUs (Intel Xeon).", "r²SCAN relaxation (12 atoms, 4×4×4 k-mesh, 5 steps): 11 s on 4 vCPUs (Intel Xeon).", "r²SCAN single point with band energies, 2 runs (12 atoms, 4×4×4 k-mesh): 8 s (bands at 3 k-points) and 12 s (bands at 44 k-points) on 4 vCPUs (Intel Xeon).", "The learned potential PET-MAD, first guess at the structure, which DFT may not use (12 atoms): 14 s on 4 vCPUs (AMD EPYC).", "r²SCAN single point, 4 runs (12 atoms): from 8 s (200 k-points) to 10 s (80 k-points) on 4 vCPUs (AMD EPYC), summing to 38 s.", "r²SCAN relaxation (12 atoms, 75 k-points, 5 steps): 9 s on 4 vCPUs (AMD EPYC).", "r²SCAN relaxation (120 atoms, 2×2×2 k-mesh, 4 steps): 80 s on 16 vCPUs (AMD EPYC).", "r²SCAN single point with band energies, 4 runs (12 atoms): from 5 s (10 k-points, bands at 2 k-points) to 11 s (75 k-points, bands at 49 k-points) on 4 vCPUs (AMD EPYC), summing to 29 s.", "r²SCAN single point with band energies (120 atoms, 1 k-point, bands at 5 k-points): 48 s on 16 vCPUs (AMD EPYC).", "The learned potential PET-MAD, relaxations of the shaken end members, with the choice of their supercell (120 atoms): 62 s on 4 vCPUs (AMD EPYC).", "HSE06 single point with band energies, 4 runs (12 atoms, bands at 2 k-points): from 11 s to 23 s (both of those: 32 k-points) on 16 vCPUs (AMD EPYC), summing to 66 s.", "icet and the learned potential PET-MAD, search for a special quasirandom structure, and its relaxation to start DFT from (120 atoms): 51 s on 4 vCPUs (AMD EPYC).", "r²SCAN+SOC single point with band energies, 2 runs (12 atoms, 10 k-points, bands at 2 k-points): 10 to 11 s each on 4 vCPUs (AMD EPYC).", "HSE06 single point with unfolded bands (120 atoms, 1 k-point, bands at 2 k-points): 34 min on 16 vCPUs (AMD EPYC).", "Together these used 10 vCPU-hours.", "Its runs, timed or not, include those on its pure end members."]}}